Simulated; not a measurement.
{"formula": "BeO", "crystal": "BeO", "space_group": "P6_3mc", "property": "how much a point defect lowers the lattice thermal conductivity", "of": {"defect": "P on Be's site", "site": "2b (0.3333, 0.6667, 0.0001)", "charge": 3, "unpaired_electrons": 0, "guest's_distance_from_that_site_in_r²SCAN_Å": 0.01, "masses_amu": {"P": 31.0, "Be": 9.0}, "1e20_per_cm3_as_percent_of_the_atoms": 0.069}, "series": ["Defects on Be's site in BeO, at a charge of +3, as scatterers of heat", "P on Be's site in BeO, at each charge, as a scatterer of heat", "P on Be's site in different crystals, at a charge of +3, as a scatterer of heat"], "method": {"programs": "VASP 6.6.1 for the forces, phono3py 4.13 for three-phonon scattering and the Boltzmann equation, FourPhonon 1.3 for four-phonon scattering, and our own scripts for the sum over the three lowest branches, isotope scattering (by Tamura's formula), relaxations, force constants and T-matrix", "steps": ["The defect's spin and starting structure were taken from a separate search of ours in VASP, among several structures. By that search's energies in r²SCAN, set against HSE06's band edges, this is its stable charge for Fermi levels from 0 to 4.58 eV above the valence-band top, in a gap of 9.56 eV.", "It was relaxed in r²SCAN in supercells of 72 and 192 sites, and from r²SCAN's structure in HSE06 and in PBEsol in 72, each at that method's own lattice constants, in a uniform background charge. Since one k-point can distort a defect in the small supercell, r²SCAN relaxed it there with 3 symmetric ones, and the force that one alone then leaves was taken out of the other two methods' relaxations. Its distances and stretching constants are given for the large supercell in r²SCAN, and for the small one in the other two.", "In each of those, force constants were calculated for the guest and its first neighbours, and for any far-moved or spin-bearing atoms and their neighbours, by moves of ±0.02 Å, with symmetry used for equivalent atoms. In r²SCAN's small supercell that was done for the nearest 18 atoms, out to about the second neighbours, and every method takes the outer ones' part from there. HSE06 and PBEsol take the change from the small supercell to the large one from r²SCAN. Further out, to about 7 Å, the change in the force constants comes from the defect's strain and the pure crystal's third-order constants.", "Each phonon's rate of scattering is the T-matrix's, which holds to all orders for one defect in an endless crystal (after Mingo and others, 2010). It's averaged over the defect's orientations, multiplied by the concentration, and added to the phonon's other rates. A rate that is given for a frequency is a weighted mean over the phonons within about 12% of it, each scaled to it as the fourth power (or within about 20% and as the square, for the pure crystal's). So near a sharp resonance it can be far from the rate at that very frequency. Mass and bonds interfere, so their separate parts don't add up to the whole. A resonance here is a frequency at which one scattering channel's phase shift rises through an odd multiple of π/2, where that channel scatters as strongly as it can. It may be sharp or very broad, and is counted only if the shift goes on by at least 0.1π before it falls back. The shifts are found with the crystal's spectrum smoothed over about 0.2% of its highest frequency, so a resonance that needs a sharper feature of that spectrum, such as a flat band's edge, isn't counted. In 200 tests on coarser grids of frequencies and wavevectors, 96% gave the same result within 3%. In the others the lowest resonance moved by up to 60%, or was found on only one grid.", "The pure crystal was relaxed in each method, at 0 K and with no thermal expansion. HSE06's was relaxed in r²SCAN with the hybrid's change in the forces and stress added, as found in a supercell of 72 atoms.", "Its harmonic force constants come from moving each atom by ±0.02 Å, in r²SCAN in a supercell of 192 atoms. HSE06's and PBEsol's are those, plus the method's own difference from r²SCAN in 72 atoms. Each supercell has one k-point, away from Γ, and a cutoff of 420 eV. The dipoles' long-range part has VASP's Born charges in PBEsol, and the electronic permittivity in r²SCAN from our DFT code. It's multiplied by 0.97 in HSE06 and 0.87 in PBEsol, as fitted to their distant force constants.", "Its third- and fourth-order constants were fitted to the forces in small, randomly shaken supercells, in r²SCAN and in PBEsol. HSE06 has no fit of its own. It takes r²SCAN's, with the third order multiplied by 1.06, the ratio of the two methods' cubic forces in one shaken supercell.", "The conductivity is the lattice's alone, with three-phonon, four-phonon and natural isotope scattering, and is a mean over directions unless one is named. Relaxation times were summed over a mesh of 10,625 wavevectors, except in the three lowest branches, which our own script summed over 6,000 distinct ones that crowd towards Γ. There the three- and four-phonon rates are interpolated, with the three-phonon ones near Γ calculated on meshes two and four times as fine. For longer waves than were calculated, both are taken to fall as the square of the frequency. What the full solution of the Boltzmann equation adds to the relaxation times' result was taken from a mesh of 2,025 wavevectors, and the tunnelling between branches was added."], "known_error": "This method missed our pass mark against measurements at 300 K. For 11 impurities that give few free carriers, r²SCAN's added thermal resistivity is typically off by a factor of 1.6, either way, where the mark was 1.5. The worst three are off by 2.5 to 3, and the conductivity itself typically by 22%. Of 21 pairs of their samples that differ clearly, 15 are in the right order. A twelfth impurity gave no result. No oxide is in that check. It's much worse for dopants that give free carriers. For five in Si, 3C-SiC and GaN, the measured added resistivity is typically four times r²SCAN's, and can be far more, probably because the carriers' own scattering is left out. So these values aren't those of a crystal with that many free carriers. The change in the force constants is cut off beyond the nearest atoms, in every method alike. Against r²SCAN's own forces for a frozen sound wave, on ten dopants, that put the bonds' part of the scattering off by about 10% in the middle of the acoustic band, and by a typical factor of 1.5 (2.7 at worst) at the lowest frequencies tested, either way. Against published calculations of 12 defects, r²SCAN's added resistivity is within 40% for nine. For three shallow dopants it's about two to four times smaller than theirs, which we haven't explained."}, "results": {"r²SCAN": {"mean_conductivity_at_300_K_without_free_carriers_W_per_m_K": {"pure": 348, "1e17 per cm³": 347, "1e18 per cm³": 340, "1e19 per cm³": 285, "1e20 per cm³": 137, "1e21 per cm³": 47.4}, "defects_per_cm3_that_lower_it_by": {"a tenth": 4.9e+18, "half": 5.7e+19}, "with_1e20_defects_per_cm3": {"fall_at_300_K_percent": 61, "added_thermal_resistivity_at_300_K_m_K_per_kW": 4.4, "conductivity_at_300_K_with_part_of_the_scattering_W_per_m_K": {"the change of mass alone": 216, "the change of the bonds alone": 153}, "other_conductivities_W_per_m_K": {"across c, at 300 K": {"pure": 346, "with_defects": 136}, "along c, at 300 K": {"pure": 353, "with_defects": 140}, "at 200 K": {"pure": 692, "with_defects": 208}, "at 400 K": {"pure": 228, "with_defects": 111}, "at 600 K": {"pure": 131, "with_defects": 81.2}, "with boundaries that limit free paths to 20 nm, at 300 K": {"pure": 55.0, "with_defects": 36.7}, "with boundaries that limit free paths to 100 nm, at 300 K": {"pure": 155, "with_defects": 69.1}, "with boundaries that limit free paths to 1000 nm, at 300 K": {"pure": 291, "with_defects": 108}}, "below_which_half_of_the_heat_is_carried_by_relaxation_times_at_300_K": {"frequency_THz": {"pure": 11}, "free_path_nm": {"pure": 87}}, "mean_scattering_rates_of_phonons_at_300_K_per_ns": {"3 THz": {"by_the_defects": 1.1, "by_their_mass_alone": 0.34, "by_their_bonds_alone": 0.6, "in_the_pure_crystal": 11}, "4 THz": {"by_the_defects": 4.4, "by_their_mass_alone": 1.3, "by_their_bonds_alone": 2.1, "in_the_pure_crystal": 22}, "6 THz": {"by_the_defects": 51, "by_their_mass_alone": 12, "by_their_bonds_alone": 15, "in_the_pure_crystal": 56}, "8 THz": {"by_the_defects": 260, "by_their_mass_alone": 90, "by_their_bonds_alone": 130, "in_the_pure_crystal": 85}, "12 THz": {"by_the_defects": 190, "by_their_mass_alone": 53, "by_their_bonds_alone": 190, "in_the_pure_crystal": 73}, "16 THz": {"by_the_defects": 190, "by_their_mass_alone": 76, "by_their_bonds_alone": 200, "in_the_pure_crystal": 89}}}, "lowest_resonance": {"frequency_THz": 7.9}, "the_guest's_neighbours": [{"to": "3 O", "distance_Å": 1.54, "stretching_constant_eV_per_Å2": 30.7}, {"to": "1 O", "distance_Å": 1.55, "stretching_constant_eV_per_Å2": 28.8}], "Be's_neighbours_in_the_pure_crystal": [{"to": "3 O", "distance_Å": 1.64, "stretching_constant_eV_per_Å2": 5.0}, {"to": "1 O", "distance_Å": 1.65, "stretching_constant_eV_per_Å2": 4.6}], "principal_stiffnesses_against_moving_that_atom_alone_eV_per_Å2": {"P": [59.9, 64.7, 64.7], "Be in the pure crystal": [15.8, 16.9, 16.9]}}, "HSE06": {"mean_conductivity_at_300_K_without_free_carriers_W_per_m_K": {"pure": 377, "1e17 per cm³": 376, "1e18 per cm³": 368, "1e19 per cm³": 305, "1e20 per cm³": 144, "1e21 per cm³": 50.0}, "defects_per_cm3_that_lower_it_by": {"a tenth": 4.5e+18, "half": 5.3e+19}, "with_1e20_defects_per_cm3": {"fall_at_300_K_percent": 62, "added_thermal_resistivity_at_300_K_m_K_per_kW": 4.3, "conductivity_at_300_K_with_part_of_the_scattering_W_per_m_K": {"the change of mass alone": 231, "the change of the bonds alone": 161}, "other_conductivities_W_per_m_K": {"across c, at 300 K": {"pure": 374, "with_defects": 142}, "along c, at 300 K": {"pure": 385, "with_defects": 147}, "at 200 K": {"pure": 749, "with_defects": 218}, "at 400 K": {"pure": 249, "with_defects": 116}, "at 600 K": {"pure": 146, "with_defects": 86.8}, "with boundaries that limit free paths to 20 nm, at 300 K": {"pure": 56.8, "with_defects": 37.6}, "with boundaries that limit free paths to 100 nm, at 300 K": {"pure": 162, "with_defects": 70.8}, "with boundaries that limit free paths to 1000 nm, at 300 K": {"pure": 312, "with_defects": 111}}, "below_which_half_of_the_heat_is_carried_by_relaxation_times_at_300_K": {"frequency_THz": {"pure": 11}, "free_path_nm": {"pure": 92}}, "mean_scattering_rates_of_phonons_at_300_K_per_ns": {"3 THz": {"by_the_defects": 1.1, "by_their_mass_alone": 0.33, "by_their_bonds_alone": 0.64, "in_the_pure_crystal": 12}, "4 THz": {"by_the_defects": 4.5, "by_their_mass_alone": 1.2, "by_their_bonds_alone": 2.2, "in_the_pure_crystal": 22}, "6 THz": {"by_the_defects": 53, "by_their_mass_alone": 11, "by_their_bonds_alone": 16, "in_the_pure_crystal": 51}, "8 THz": {"by_the_defects": 260, "by_their_mass_alone": 82, "by_their_bonds_alone": 130, "in_the_pure_crystal": 75}, "12 THz": {"by_the_defects": 190, "by_their_mass_alone": 53, "by_their_bonds_alone": 190, "in_the_pure_crystal": 73}, "16 THz": {"by_the_defects": 190, "by_their_mass_alone": 77, "by_their_bonds_alone": 210, "in_the_pure_crystal": 85}}}, "lowest_resonance": {"frequency_THz": 7.9}, "the_guest's_neighbours": [{"to": "4 O", "distance_Å": 1.54, "stretching_constant_eV_per_Å2": 31.0}], "Be's_neighbours_in_the_pure_crystal": [{"to": "3 O", "distance_Å": 1.64, "stretching_constant_eV_per_Å2": 5.5}, {"to": "1 O", "distance_Å": 1.65, "stretching_constant_eV_per_Å2": 5.1}], "principal_stiffnesses_against_moving_that_atom_alone_eV_per_Å2": {"P": [61.5, 66.4, 66.4], "Be in the pure crystal": [16.7, 17.8, 17.8]}}, "PBEsol": {"mean_conductivity_at_300_K_without_free_carriers_W_per_m_K": {"pure": 366, "1e17 per cm³": 366, "1e18 per cm³": 358, "1e19 per cm³": 301, "1e20 per cm³": 146, "1e21 per cm³": 52.3}, "defects_per_cm3_that_lower_it_by": {"a tenth": 4.9e+18, "half": 5.8e+19}, "with_1e20_defects_per_cm3": {"fall_at_300_K_percent": 60, "added_thermal_resistivity_at_300_K_m_K_per_kW": 4.1, "conductivity_at_300_K_with_part_of_the_scattering_W_per_m_K": {"the change of mass alone": 228, "the change of the bonds alone": 167}, "other_conductivities_W_per_m_K": {"across c, at 300 K": {"pure": 362, "with_defects": 145}, "along c, at 300 K": {"pure": 376, "with_defects": 149}, "at 200 K": {"pure": 738, "with_defects": 226}, "at 400 K": {"pure": 241, "with_defects": 117}, "at 600 K": {"pure": 140, "with_defects": 85.5}, "with boundaries that limit free paths to 20 nm, at 300 K": {"pure": 55.7, "with_defects": 37.1}, "with boundaries that limit free paths to 100 nm, at 300 K": {"pure": 158, "with_defects": 70.3}, "with boundaries that limit free paths to 1000 nm, at 300 K": {"pure": 301, "with_defects": 110}}, "below_which_half_of_the_heat_is_carried_by_relaxation_times_at_300_K": {"frequency_THz": {"pure": 10}, "free_path_nm": {"pure": 91}}, "mean_scattering_rates_of_phonons_at_300_K_per_ns": {"3 THz": {"by_the_defects": 1.2, "by_their_mass_alone": 0.38, "by_their_bonds_alone": 0.62, "in_the_pure_crystal": 12}, "4 THz": {"by_the_defects": 4.8, "by_their_mass_alone": 1.4, "by_their_bonds_alone": 2.1, "in_the_pure_crystal": 22}, "6 THz": {"by_the_defects": 52, "by_their_mass_alone": 14, "by_their_bonds_alone": 14, "in_the_pure_crystal": 49}, "8 THz": {"by_the_defects": 220, "by_their_mass_alone": 94, "by_their_bonds_alone": 95, "in_the_pure_crystal": 70}, "12 THz": {"by_the_defects": 190, "by_their_mass_alone": 52, "by_their_bonds_alone": 190, "in_the_pure_crystal": 74}, "16 THz": {"by_the_defects": 180, "by_their_mass_alone": 79, "by_their_bonds_alone": 210, "in_the_pure_crystal": 94}}}, "lowest_resonance": {"frequency_THz": 8.0}, "the_guest's_neighbours": [{"to": "4 O", "distance_Å": 1.56, "stretching_constant_eV_per_Å2": 28.5}], "Be's_neighbours_in_the_pure_crystal": [{"to": "3 O", "distance_Å": 1.65, "stretching_constant_eV_per_Å2": 5.6}, {"to": "1 O", "distance_Å": 1.65, "stretching_constant_eV_per_Å2": 5.1}], "principal_stiffnesses_against_moving_that_atom_alone_eV_per_Å2": {"P": [55.9, 60.7, 60.7], "Be in the pure crystal": [16.0, 17.0, 17.0]}}}, "agreement": "At 300 K, 1e20 of these defects per cm³ lower the mean conductivity by 61% in r²SCAN, 62% in HSE06 and 60% in PBEsol. So the methods agree closely on the added resistivity, whose largest value is 1.07 times the smallest. Beside that of the Be that it replaces, the guest's mean stiffness is 281% higher in r²SCAN, 272% higher in HSE06 and 254% higher in PBEsol. In every method the change of the bonds alone scatters more than that of mass. The lowest resonance is at 7.9 THz in r²SCAN, 7.9 THz in HSE06 and 8.0 THz in PBEsol.", "structure": {"host": {"cell_in_Å": {"r²SCAN": {"a": 2.693, "c": 4.374}, "HSE06": {"a": 2.684, "c": 4.36}, "PBEsol": {"a": 2.694, "c": 4.376}}, "sites_in_r²SCAN": [["Be", "2b", 0.3333, 0.6667, 0.0001], ["O", "2b", 0.3333, 0.6667, 0.3779]], "starting_structure": "a measured one from the Crystallography Open Database"}, "the_guest's_place_in_r²SCAN_as_fractions_of_the_cell": [0.333, 0.667, 0.999], "nearby_atoms_in_r²SCAN_in_Å_from_the_guest_with_x_along_a_and_y_in_the_plane_of_a_and_b": [["P", 0.0, 0.0, 0.0], ["O", 1.26, -0.73, -0.5], ["O", 0.0, 1.46, -0.5], ["O", -1.26, -0.73, -0.5], ["O", 0.0, 0.0, 1.55], ["O", 0.0, 0.0, -2.75], ["Be", -1.47, 2.42, 0.06], ["Be", 1.36, -2.48, 0.06], ["Be", 2.83, 0.07, 0.06], ["Be", 1.47, 2.42, 0.06], ["Be", -2.83, 0.07, 0.06], ["Be", -1.36, -2.48, 0.06], ["Be", 1.48, -0.86, 2.26], ["Be", 0.0, 1.71, 2.26], ["Be", -1.48, -0.86, 2.26], ["Be", 1.36, -0.79, -2.41], ["Be", 0.0, 1.57, -2.41], ["Be", -1.36, -0.79, -2.41]]}, "notes": {"on all the methods": ["These values are for this defect alone, spread at random, with no clusters or precipitates. The higher concentrations may be far more than the crystal can dissolve.", "A charged defect comes with free carriers or with other defects that balance its charge, and their own scattering is left out, as is any heat that carriers conduct. For a shallow dopant, the free carriers can scatter more than the dopant does.", "The charge's pull on the ions is included only within the supercell. In 16 tests in r²SCAN, carrying it on to 11 Å by Coulomb's law typically raised the added resistivity by about 10% (from −4 to +21%), so it's probably a little low here, unless other charges screen that pull. The rates at the lowest frequencies typically rose by half, and at most nearly threefold, while some others fell. In 56 more tests it moved the lowest resonance by over 10% in about a tenth, and at most by a factor of two.", "Spin–orbit coupling is left out.", "In r²SCAN, the added resistivity at 1e20 per cm³ changes by 1.2% without the finest mesh of wavevectors, by relaxation times, and by 0.54% if the second neighbours' own force constants come from the strain alone.", "In the small supercell, one k-point leaves a force of up to 0.12 eV/Å in r²SCAN on the structure that was relaxed with several. So the defect feels its periodic images strongly there, and the other methods' differences from r²SCAN are less sure.", "The pure crystal's own force constants and scattering rates were calculated once beforehand, in 112 core-hours, which the runs below leave out.", "VASP prints its BRMIX warning once in a charged cell's first, rough run, since that starts from neutral atoms' density. That one is harmless."], "on HSE06": ["Force constants that should be equal differ from their mean by up to 0.77 eV/Å², or 4% of a host atom's stiffness, so they are rough."], "on PBEsol": ["Force constants that should be equal differ from their mean by up to 0.79 eV/Å², or 4.3% of a host atom's stiffness, so they are rough."]}, "run_times": ["r²SCAN relaxation in VASP (72 atoms): 260 s on 32 vCPUs (Intel Xeon).", "r²SCAN relaxation in VASP, 2 runs (72 to 192 atoms): 33 to 765 s each on 16 vCPUs (AMD EPYC, Intel Xeon).", "r²SCAN force constants in VASP, 4 runs (72 to 192 atoms): 974 to 1,612 s each on 16 vCPUs (AMD EPYC, Intel Xeon).", "the change in the force constants, and the supercell's stability, 7 runs: 2 to 3 s each on 4 vCPUs (AMD EPYC, Intel Xeon).", "the T-matrix, and the Boltzmann equation in phono3py, 3 runs: 213 to 345 s each on 16 vCPUs (AMD EPYC, Intel Xeon).", "the scattering's phase shifts, for any resonances, 3 runs: 73 to 101 s each on 16 vCPUs (AMD EPYC, Intel Xeon).", "HSE06 relaxation in VASP (72 atoms): 335 s on 16 vCPUs (Intel Xeon).", "HSE06 force constants in VASP, 2 runs (72 atoms): 735 to 1,004 s each on 16 vCPUs (AMD EPYC).", "PBEsol relaxation in VASP (72 atoms): 72 s on 16 vCPUs (AMD EPYC).", "PBEsol force constants in VASP, 2 runs (72 atoms): 151 to 205 s each on 16 vCPUs (AMD EPYC, Intel Xeon)."]}